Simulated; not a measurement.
{"formula": "Mn3Fe3Si2", "space_group": "R3m", "property": "Bader charges", "method": {"name": "r²SCAN, with Bader's analysis of the density", "program": "our DFT code", "known_error": "In our tests on over 100 crystals, our DFT code's and VASP's mean charges of an element differed by 0.01 e in the median, and by about 0.3 e at most, in perchlorates, where our DFT code's match a calculation with all the electrons."}, "notes": ["Sites are numbered by element in the order of the structure's list, and are given only where an element's atoms differ by 0.05 e or more.", "A Bader charge is not an oxidation state: in a salt it's usually smaller, and in an alloy it also counts how the atoms share the space.", "Our own script averages the atoms' charges, and gives any maximum of the density on a bond between two like atoms of a non-metal or metalloid to those atoms.", "Electrons between the atoms, as in an electride, count as an atom's unless the density has a maximum there.", "The remaining notes are on the crystal's structure and ground state.", "r²SCAN puts the magnetic metals Cr, Fe and Co too low in energy beside many of their compounds, so one that has been made can seem unstable, most of all where that element is among its competing phases.", "r²SCAN can give a metal moments that are too large, or that the real one lacks, and can choose the wrong order.", "r²SCAN's large moments on Mn made several metals' volumes over 5% too large in our tests."], "caution": "The crystal's structure or ground state is in some doubt; see the notes after the results.", "values": {"mean_charges_e": {"Mn": 0.31, "Fe": 0.03, "Si": -0.51}, "charges_of_unlike_sites_e": {"Fe1": 0.05, "Fe2": -0.02, "Fe3": 0.06, "Si1": -0.44, "Si2": -0.58}, "mean_basin_volumes_Å3": {"Mn": 10.9, "Fe": 11.3, "Si": 14.4}}, "structure": {"cell": {"a": 4.06, "c": 20.027}, "sites": [["Mn", "3a", 0, 0, 0], ["Mn", "3a", 0, 0, 0.2507], ["Mn", "3a", 0, 0, 0.5034], ["Fe", "3a", 0, 0, 0.1233], ["Fe", "3a", 0, 0, 0.6299], ["Fe", "3a", 0, 0, 0.7539], ["Si", "3a", 0, 0, 0.3774], ["Si", "3a", 0, 0, 0.8768]], "relaxed_in": "r²SCAN", "starting_structure": "a calculated one from the Materials Project"}, "ground_state": {"method": "r²SCAN", "program": "our DFT code", "energy_above_hull_meV_per_atom": 73, "magnetic_order": "antiferromagnetic", "kind_of_order_is_decided_in_this_method": false}, "notes_on_the_results": {"notes": ["The remaining notes are on the crystal's structure and ground state.", "The magnetic order is undecided, since the lowest states are too close to rank with confidence."]}, "run_times": {"this_property": ["Our DFT code, r²SCAN single point with Bader charges (16 atoms, 432 k-points, spin-polarised): 45 s on 16 vCPUs (AMD EPYC)."]}}